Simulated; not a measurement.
{"formula": "NiFeIrO6", "space_group": "P-31c", "property": "plasma frequency and Fermi velocity", "method": {"name": "r²SCAN+U (U = 2.4 eV on Ni and 2.5 eV on Fe)", "program": "The DFT code and BoltzTraP2 26.3.1", "known_error": "In our tests on 28 metals, its plasma frequencies missed the measured ones by 13% in the median and were mostly too high, most of all in the magnets Fe and FeSn, at 1.7 and 2.6 times the measured."}, "notes": ["BoltzTraP2 interpolated the bands from 140 irreducible k-points. The sums over the Fermi surface are at 300 K, without spin–orbit coupling. The plasma frequency is Drude's, unscreened. All electrons are taken to have one mean free path λ, which isn't calculated. Correlations that make electrons heavier are left out.", "These figures depend on the U, and this method can leave a real Mott insulator metallic.", "These are the figures of the magnetic order that is given, and can change much with that order.", "The remaining notes are on the crystal's structure and ground state.", "The magnetic orders were compared without spin–orbit coupling, which is strong on Ir, and can change which is lowest.", "r²SCAN+U can choose the wrong magnetic order, or give one to a crystal that really has none."], "caution": "The crystal's structure or ground state is in some doubt; see the notes after the results.", "structure": {"cell": {"a": 5.008, "c": 8.592}, "sites": [["Ni", "2b", 0, 0, 0], ["Fe", "2c", "1/3", "2/3", 0.25], ["Ir", "2d", "2/3", "1/3", 0.25], ["O", "12i", 0.0115, 0.3529, 0.6275]], "relaxed_in": "r²SCAN+U (U = 2.4 eV on Ni and 2.5 eV on Fe)", "starting_structure": "a calculated one from the Alexandria database"}, "values": {"plasma_frequency_eV": 1.6, "rms_fermi_velocity_1e5_m_per_s": 1.69, "resistivity_times_mean_free_path_1e-16_ohm_m2": 33.6, "lowest_plasma_frequency_eV": 1.6, "highest_plasma_frequency_eV": 1.61, "resistivity_times_mean_free_path_along_best_axis_1e-16_ohm_m2": 32.8, "resistivity_times_mean_free_path_along_worst_axis_1e-16_ohm_m2": 34.0, "spin_polarisation_of_current_percent": 67}, "ground_state": {"method": "r²SCAN+U", "program": "dft", "energy_above_hull_meV_per_atom": 139, "magnetic_order": "ferrimagnetic"}, "notes_on_the_results": {"notes": ["The plasma frequency is 1.60 eV in the ab plane and 1.61 along c, with a root mean square of 1.60.", "The resistivity times λ is 34.0 × 10⁻¹⁶ Ω m² in the ab plane and 32.8 along c, with a harmonic mean of 33.6.", "The mean plasma frequency is 1.46 eV for the majority spin and 0.65 eV for the minority spin, which add in squares. In these sums the two spins have 0.30 and 0.05 states per eV and atom, with root-mean-square velocities of 1.67 and 1.76 × 10⁵ m/s. With one relaxation time, the current's spin polarisation is 67%, in favour of the majority spin.", "The remaining notes are on the crystal's structure and ground state.", "The crystal comes out as a metal with its U, which suits insulators: a U favours moments, and an order of charges or orbitals that would open a gap can be missed."]}, "run_times": {"this_property": ["r²SCAN+U single point with band energies, 3 runs (18 atoms, 600 k-points, spin-polarised): from 19 s (bands at 62 k-points) to 41 s (bands at 320 k-points) on 16 vCPUs (AMD EPYC), summing to 86 s.", "BoltzTraP2, band interpolation and Boltzmann transport, 2 runs (18 atoms): 4 s (8 bands, 62 irreducible k-points) and 7 s (9 bands, 140 irreducible k-points) on 4 vCPUs (Intel Xeon).", "Together these used 24 vCPU-minutes."]}}